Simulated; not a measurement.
{"series": "Films of Ta-terminated rock-salt TaN(111) between two crystals of Ir(111)", "what_changes": "the film's thickness", "about": "These values are gathered from the members' own records, and the series may have further members that aren't given here. A pair of members is compared in the methods that have both. The methods disagree on it if two put it in opposite orders, each by more than any stated margin, and it's otherwise too close to tell if one is within that margin. Signs are counted likewise. A percentage is null where the mean size is within the margin. Agreement between methods doesn't show that they're right.", "quantities": [{"quantity": "the specific resistance at 300 K, in fΩ m²", "methods_and_checks": ["Landauer transmission at zero bias between perfect leads, by plane-wave DFT, with every method on one structure. The value is 1/G − (1/G₁ + 1/G₂)/2, where G₁ and G₂ are the ballistic conductances of the two leads alone. This method missed its lab check. On sharp joins of 27 pairs of elemental metals, the main method differed from the resistances measured in cold, mostly sputtered multilayers by a factor of 1.8 on average, with 16 too high, and several off by over threefold. A magnet counted by a quarter of the sum of its two spins' resistances. Without the 4 pairs that mix most in those samples the mean factor was 1.6. Where two pairs' measurements differ by over 75%, it ordered them rightly 83% of the time. Through a layer of h-BN it was many orders of magnitude under the one measurement, whose transferred sheet may not have been in clean contact. We found no usable measurement for a conducting liner, a residue or a compound's join."], "members": [{"member": "3 atomic planes of Ta-terminated rock-salt TaN(111)", "note": "4:3:4 cells of Ir:TaN:Ir, with their closest rows of metal atoms 30° apart and strains of up to 0.7%. These values are for the TaN's ideal Ta face. The lowest form that we found with N moved out from beneath such a face (1 N at the lower face, where each plane has 3 sites) is 1.28 J/m² higher in r²SCAN (20% of that interface's work). So small a repeat can't show whether a smaller share would gain.", "r²SCAN": 0.921, "PBEsol": 0.897, "LAK": 0.95, "PBEsol+SOC": 0.949}, {"member": "7 atomic planes of Ta-terminated rock-salt TaN(111)", "note": "4:3:4 cells of Ir:TaN:Ir, with their closest rows of metal atoms 30° apart and strains of up to 0.7%. These values are for the TaN's ideal Ta face. The lowest form that we found with N moved out from beneath such a face (1 N at the lower face, where each plane has 3 sites) is 0.87 J/m² higher in r²SCAN (14% of that interface's work). So small a repeat can't show whether a smaller share would gain.", "r²SCAN": 1.25, "PBEsol": 1.18, "LAK": 1.31, "PBEsol+SOC": 1.26}, {"member": "11 atomic planes of Ta-terminated rock-salt TaN(111)", "note": "4:3:4 cells of Ir:TaN:Ir, with their closest rows of metal atoms 30° apart and strains of up to 0.7%. These values are for the TaN's ideal Ta face. The lowest form that we found with N moved out from beneath such a face (1 N at the upper face, where each plane has 3 sites) is 0.91 J/m² higher in r²SCAN (15% of that interface's work). So small a repeat can't show whether a smaller share would gain.", "r²SCAN": 1.76, "PBEsol": 1.65, "LAK": 1.83, "PBEsol+SOC": 1.75}, {"member": "15 atomic planes of Ta-terminated rock-salt TaN(111)", "note": "4:3:4 cells of Ir:TaN:Ir, with their closest rows of metal atoms 30° apart and strains of up to 0.7%. These values are for the TaN's ideal Ta face. The lowest form that we found with N moved out from beneath such a face (1 N at the upper face, where each plane has 3 sites) is 0.89 J/m² higher in r²SCAN (14% of that interface's work). So small a repeat can't show whether a smaller share would gain.", "r²SCAN": 2.11, "PBEsol": 1.95, "LAK": 2.22, "PBEsol+SOC": 2.05}], "agreement": {"margin": 0.02, "all methods": {"on_each_member's_sign": {"agree": 4, "disagree": 0}, "on_each_pair's_order": {"agree": 6, "disagree": 0}}, "PBEsol against r²SCAN": {"on_each_member's_sign": {"agree": 4, "disagree": 0}, "on_each_pair's_order": {"agree": 6, "disagree": 0}, "mean_difference": -0.091, "mean_absolute_difference_as_percent_of_the_mean_size": 6.0, "mean_absolute_difference_in_changes_between_members_as_percent_of_their_mean_size": 11.0}, "LAK against r²SCAN": {"on_each_member's_sign": {"agree": 4, "disagree": 0}, "on_each_pair's_order": {"agree": 6, "disagree": 0}, "mean_difference": 0.0673, "mean_absolute_difference_as_percent_of_the_mean_size": 4.5, "mean_absolute_difference_in_changes_between_members_as_percent_of_their_mean_size": 6.2}, "PBEsol+SOC against r²SCAN": {"on_each_member's_sign": {"agree": 4, "disagree": 0}, "on_each_pair's_order": {"agree": 6, "disagree": 0}, "mean_difference": -0.008, "mean_absolute_difference_as_percent_of_the_mean_size": 1.8, "mean_absolute_difference_in_changes_between_members_as_percent_of_their_mean_size": 7.0}}}, {"quantity": "the work of adhesion (the least, where several interfaces were parted), in J/m²", "methods_and_checks": ["Plane-wave DFT, at 0 K, with the other methods as single points. Works of adhesion missed our lab check, on 12 similar pairs, nearly all with Cu. Clean cells at 0 K differed from the measurements, most of which were made hot, by 99% of their size on average (10 too high)."], "members": [{"member": "3 atomic planes of Ta-terminated rock-salt TaN(111)", "note": "4:3:4 cells of Ir:TaN:Ir, with their closest rows of metal atoms 30° apart and strains of up to 0.7%. These values are for the TaN's ideal Ta face. The lowest form that we found with N moved out from beneath such a face (1 N at the lower face, where each plane has 3 sites) is 1.28 J/m² higher in r²SCAN (20% of that interface's work). So small a repeat can't show whether a smaller share would gain.", "r²SCAN": 6.24, "PBEsol": 6.3, "RPBE": 5.37}, {"member": "7 atomic planes of Ta-terminated rock-salt TaN(111)", "note": "4:3:4 cells of Ir:TaN:Ir, with their closest rows of metal atoms 30° apart and strains of up to 0.7%. These values are for the TaN's ideal Ta face. The lowest form that we found with N moved out from beneath such a face (1 N at the lower face, where each plane has 3 sites) is 0.87 J/m² higher in r²SCAN (14% of that interface's work). So small a repeat can't show whether a smaller share would gain.", "r²SCAN": 6.17, "PBEsol": 6.31, "RPBE": 5.33}, {"member": "11 atomic planes of Ta-terminated rock-salt TaN(111)", "note": "4:3:4 cells of Ir:TaN:Ir, with their closest rows of metal atoms 30° apart and strains of up to 0.7%. These values are for the TaN's ideal Ta face. The lowest form that we found with N moved out from beneath such a face (1 N at the upper face, where each plane has 3 sites) is 0.91 J/m² higher in r²SCAN (15% of that interface's work). So small a repeat can't show whether a smaller share would gain.", "r²SCAN": 6.16, "PBEsol": 6.32, "RPBE": 5.33}, {"member": "15 atomic planes of Ta-terminated rock-salt TaN(111)", "note": "4:3:4 cells of Ir:TaN:Ir, with their closest rows of metal atoms 30° apart and strains of up to 0.7%. These values are for the TaN's ideal Ta face. The lowest form that we found with N moved out from beneath such a face (1 N at the upper face, where each plane has 3 sites) is 0.89 J/m² higher in r²SCAN (14% of that interface's work). So small a repeat can't show whether a smaller share would gain.", "r²SCAN": 6.15, "PBEsol": 6.32, "RPBE": 5.33}], "agreement": {"margin": 0.05, "all methods": {"on_each_member's_sign": {"agree": 4, "disagree": 0}, "on_each_pair's_order": {"agree": 0, "disagree": 0, "too_close_to_tell": 6}}, "PBEsol against r²SCAN": {"on_each_member's_sign": {"agree": 4, "disagree": 0}, "on_each_pair's_order": {"agree": 0, "disagree": 0, "too_close_to_tell": 6}, "mean_difference": 0.132, "mean_absolute_difference_as_percent_of_the_mean_size": 2.1, "mean_absolute_difference_in_changes_between_members_as_percent_of_their_mean_size": null}, "RPBE against r²SCAN": {"on_each_member's_sign": {"agree": 4, "disagree": 0}, "on_each_pair's_order": {"agree": 0, "disagree": 0, "too_close_to_tell": 6}, "mean_difference": -0.84, "mean_absolute_difference_as_percent_of_the_mean_size": 13.6, "mean_absolute_difference_in_changes_between_members_as_percent_of_their_mean_size": null}}}]}